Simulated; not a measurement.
{"formula": "Al4SiO8", "space_group": "C2/m", "property": "point defect", "of": {"defect": "B on Si's site"}, "method": {"name": "HSE06 supercell at one k-point, with the atoms held where r²SCAN left them after a search in PBEsol, and corrected for its size", "program": "VASP 6.6.1, with our DFT code for the band gap and the permittivities, and pydefect 0.10.1 for the correction", "known_error": "Only two deep acceptors' levels were checked, which were 0.06 and 0.13 eV deeper than measured; it binds localised holes less deeply than our study in r²SCAN, by up to 2 eV in the widest gaps."}, "notes": ["Charges from +3 to −1 were calculated, in a supercell of 104 atoms whose images lie 10.7 Å apart. There, at one mean-value k-point, away from Γ, VASP relaxed 19 defect structures with PBEsol, and then, with r²SCAN, the best at each charge that the defect held. A relaxation stops, often at its first step in the second functional, once it is predicted to gain under 4 meV more in the first or 8 meV in the second, and that gain is counted. One that runs out of steps may have up to 50 meV left. The size correction (after Kumagai and Oba) uses a static permittivity of 7.1 to 10.0 by axis.", "This B has no valence electron left to give once the defect's charge is −1, so at +1 the further holes are on the host's atoms. Only the nearest neighbours are listed, so longer bonds may be left out.", "The remaining notes are on the crystal's structure and ground state.", "The gap in r²SCAN is typically 20 to 30% too narrow, by our tests."], "caution": "Some of these results are doubtful; see the notes after them.", "structure": {"cell": {"a": 11.779, "b": 2.854, "c": 9.036, "beta": 125.56}, "sites": [["Al", "4i", 0.2415, 0, 0.6399], ["Al", "4i", 0.4611, 0, 0.2804], ["Si", "2a", 0, 0, 0], ["O", "4i", 0.1116, 0, 0.6974], ["O", "4i", 0.1577, 0, 0.2116], ["O", "4i", 0.3558, 0, 0.5391], ["O", "4i", 0.4427, 0, 0.0728]], "relaxed_in": "r²SCAN", "starting_structure": "a calculated one from the Open Quantum Materials Database"}, "values": {"host_band_gap_eV": 6.63, "stable_charges": [1, -1], "transition_levels": [{"charges": "+1/-1", "above_valence_band_eV": 1.5, "below_conduction_band_eV": 5.13}]}, "ground_state": {"method": "r²SCAN", "program": "our DFT code", "energy_above_hull_meV_per_atom": 61, "magnetic_order": "none"}, "notes_on_the_results": {"notes": ["VASP then ran HSE06 on three of the defect's structures and on the perfect cell, with the atoms held. Those are the states that were stable in r²SCAN or might become so, and the hybrid hasn't tested any other charge. The valence-band top is the perfect cell's highest level, moved by r²SCAN's step from its k-point to the true top, and the gap of 6.6 eV is HSE06's by our DFT code.", "As the Fermi level rises through the gap, the defect's charge goes from +1 to −1. (+1/−1) lies 1.50 eV above the valence-band top and 5.13 eV below the conduction-band bottom. It takes more than one electron at once (negative U), and there the charge 0 lies 0.16 eV higher.", "Counting from the valence-band top, the study from r²SCAN's energies, in the same gap, has (+1/0) unsettled at 0.69 eV; (0/−1) at 2.21 eV. That study's energy at a charge of 0 isn't plain r²SCAN's, whose self-interaction tends to spread a carrier. The trapped hole's energy is taken from its orbital, as calculated in the same structure without that carrier.", "At a charge of −1, it has 4 O at 1.53 Å, where Si had 6 O at 1.72 to 1.86 Å (of which 2 O are now 2.75 Å away), and lies 0.6 Å off the site. At a charge of +1, it has 4 O at 1.42 to 1.53 Å, where Si had 6 O at 1.72 to 1.86 Å (of which 2 O are now 2.39 to 2.91 Å away), and lies 0.7 Å off the site, and one O atom has moved 1.1 Å towards the defect's site, and two O have formed a bond of 1.48 Å.", "With self-interaction taken out, the study in r²SCAN traps a hole 2.21 eV from the valence-band top, at a charge of 0. Methods can differ by half an eV or more on such a carrier, even on one structure.", "HSE06 often makes so wide a gap too narrow, by a few tenths of an eV or, in the widest, by over 2 eV, so levels may lie further from one edge or both than is given, and one just inside the true gap may be missed."]}, "run_times": {"this_property": ["Our DFT code, r²SCAN single point (13 atoms, 80 k-points): 5 s on 4 vCPUs (Intel Xeon 6975P-C).", "Our DFT code, HSE06 single point with band energies (13 atoms, 48 k-points, bands at 1 k-point): 3.9 min on 16 vCPUs (AMD EPYC).", "Our DFT code, r²SCAN single point with band energies (13 atoms, 144 k-points, bands at 4 k-points): 7 s on 4 vCPUs (AMD EPYC).", "Our DFT code, r²SCAN DFPT Γ-point phonons, permittivity and Born charges with their ground state (13 atoms, 80 k-points, further k-points of its own for the field's response): 16 s on 16 vCPUs (AMD EPYC).", "pydefect, finite-size charge corrections, 26 runs: 2 to 4 s each on 4 vCPUs, summing to 61 s.", "Its runs, timed or not, include those on the perfect crystal, and the semilocal search for the defect's structures."]}}